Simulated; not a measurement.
{"material": "amorphous In₆₅Zn₂₂Zr₁₃ oxide", "family": "amorphous oxide semiconductors", "design": {"base": "In", "second": "Zr", "second_percent": 13, "third": "Zn", "third_percent": 22, "fourth": null, "fourth_percent": 0}, "nominal_atomic_percent": {"In": 26.48, "O": 59.27, "Zn": 8.96, "Zr": 5.3}, "method": "One cell of this glass, which learned potentials quenched from the melt and DFT then relaxed. One cell's values scatter about the glass's. Springs kept the hot anions from pairing. So fast a quench leaves more disorder than a real glass has, and the composition may really crystallise or unmix. VASP then calculated the cells in r²SCAN+rVV10 at one k-point, without spin. A cell counts as relaxed if no force is over 0.15 eV/Å. A learned potential proposes how the ions follow a strain or a field, and directions in which it slides are pinned. That can leave one cell's modulus a fifth too high. The moduli are Voigt's averages, an upper bound. Neighbours are counted within 1.32 times the cation's usual distance to its three nearest anions, and their means are over the cations. The mean bond length averages each kind of bond's median. The formation energy is from the elements' crystals and molecules, whose runs had their own cutoff and k-meshes, with no correction. The electrons' responses are plain r²SCAN's. ε∞ is from our DFT code, by perturbation theory on a 3×3×3 mesh, with the cells as VASP had relaxed them. The ions' part of κ is VASP's, with Born charges from a finite field at one k-point. The spectrum is VASP's, of independent electrons on a 3×3×3 mesh, with the empty bands raised by HSE06's shift. Tauc's line is fitted where α is 30,000 to 200,000 per cm, and no gap is given where it ends well below the cells' lowest transitions. The index is at 633 nm, from our DFT code's ε∞, with that spectrum's dispersion.", "check_against_measurements": {"summary": "Against measurements on dense films and bulk glasses of oxides and oxynitrides, this method's mean error, and its root-mean-square error in a change, were: density 1% low and 5% (45 cases); Young's modulus 18% low and 21% (29 cases); index 1% high and 3% (34 cases); dielectric constant κ 3% low and 37% (76 cases); Tauc gap 13% low and 23% (31 cases, and 1 with no value). Over amorphous materials of all sorts, they were 1% high and 2% for 50 bond lengths, and 1% high and 13% for 53 coordination numbers. No formation energy or thermal conductivity was compared. Those cases had ε∞ from VASP's finite field at one k-point, so the index and κ with our DFT code's ε∞ haven't been compared with measurements.", "properties": {"density": {"bar": "met", "least_change_taken_as_resolved": "12%"}, "Young's modulus": {"bar": "missed, with an error in a change of 21% (23% among films), against a bar of 11% and 64% for predicting no change", "least_change_taken_as_resolved": "26%"}, "refractive index": {"bar": "missed, with an error in a change of 4.1% among films, against a bar of 3.5% and 19% for predicting no change", "least_change_taken_as_resolved": "7%"}, "dielectric constant κ": {"bar": "missed, with an error in a change of 37% (45% among films), against a bar of 15% and 90% for predicting no change", "least_change_taken_as_resolved": "57%"}, "mean bond length": {"bar": "missed, with an error in a change of 2.7% among films, against a bar of 2% and 22% for predicting no change", "least_change_taken_as_resolved": "4%"}, "mean coordination number": {"bar": "missed, with an error in a change of 13% (15% among films), against a bar of 10% and 69% for predicting no change", "least_change_taken_as_resolved": "17%"}}}, "atoms_in_the_cell": {"In": 26, "O": 59, "Zn": 8, "Zr": 6}, "density_g_per_cm3": 6.42, "youngs_modulus_gpa": 105.355, "mean_coordination": 5.325, "mean_bond_length_angstrom": 2.121, "formation_energy_ev_per_atom": -2.047, "static_dielectric_constant": 18.23, "refractive_index": 2.163, "bulk_modulus_gpa": 116.45, "shear_modulus_gpa": 39.043, "electronic_dielectric_constant": 4.449, "hse06_gap_between_levels_at_gamma_ev": 2.371, "failures": [], "structure_from_the_learned_potential": {"cubic_cell_side_angstrom": 10.909, "positions_angstrom": {"In": [[8.457, 0.069, 3.626], [8.227, 6.966, 4.016], [7.613, 5.731, 0.909], [7.865, 3.667, 4.291], [10.24, 8.521, 1.186], [3.606, 9.172, 6.899], [9.81, 5.271, 6.244], [1.7, 3.492, 8.472], [6.758, 10.58, 7.453], [5.039, 10.642, 4.447], [3.178, 8.626, 1.338], [10.489, 0.308, 9.096], [9.021, 1.835, 7.005], [2.323, 4.571, 5.344], [8.275, 0.008, 0.06], [1.204, 7.356, 6.08], [9.521, 2.797, 1.263], [6.6, 8.692, 1.951], [4.557, 2.516, 5.615], [9.498, 9.483, 6.215], [9.613, 4.172, 9.138], [2.289, 3.337, 2.344], [5.407, 0.727, 1.037], [5.783, 8.117, 9.704], [1.562, 0.885, 6.232], [3.807, 0.464, 9.203]], "O": [[8.614, 4.989, 2.848], [3.396, 4.613, 8.977], [6.438, 10.68, 2.889], [1.68, 1.348, 2.295], [6.178, 2.546, 4.126], [10.365, 6.566, 4.725], [8.861, 5.835, 8.054], [10.668, 2.485, 8.319], [8.152, 0.349, 5.772], [1.844, 9.212, 5.23], [10.458, 1.249, 0.115], [9.481, 9.53, 10.049], [5.289, 4.141, 6.656], [2.677, 10.856, 7.622], [7.417, 1.801, 0.624], [8.115, 0.776, 8.768], [10.583, 0.184, 7.061], [2.477, 2.788, 6.603], [10.554, 8.07, 7.343], [8.805, 8.984, 4.38], [5.484, 6.759, 8.101], [0.917, 5.226, 6.818], [0.913, 3.971, 3.947], [0.332, 0.622, 4.542], [0.584, 4.81, 9.625], [0.372, 4.017, 1.429], [8.367, 7.504, 1.819], [5.078, 9.716, 8.515], [10.703, 7.312, 10.238], [9.057, 2.081, 3.166], [6.208, 7.266, 3.455], [3.192, 0.853, 4.721], [2.436, 7.37, 10.778], [5.363, 0.719, 6.346], [5.012, 8.86, 5.495], [1.236, 10.192, 9.848], [9.1, 10.171, 1.83], [7.928, 3.361, 8.005], [7.974, 8.913, 7.66], [0.294, 6.781, 1.865], [5.752, 4.783, 1.319], [5.1, 7.701, 0.723], [7.598, 7.118, 10.118], [3.763, 9.979, 2.871], [3.57, 10.637, 0.274], [3.277, 7.098, 2.845], [2.416, 2.054, 10.004], [5.212, 1.834, 9.824], [3.692, 3.764, 3.94], [3.217, 6.401, 5.747], [2.464, 7.756, 7.881], [2.989, 4.747, 0.882], [9.54, 3.263, 5.568], [7.726, 5.435, 5.592], [6.433, 9.922, 0.182], [4.301, 2.449, 1.419], [6.097, 4.402, 9.571], [8.648, 4.182, 0.008], [1.211, 9.69, 1.74]], "Zn": [[4.397, 6.079, 1.748], [10.734, 2.412, 4.178], [4.426, 7.342, 4.381], [3.642, 6.141, 7.792], [1.398, 8.317, 9.393], [10.66, 5.37, 3.05], [5.304, 3.502, 2.733], [7.095, 2.531, 9.662]], "Zr": [[1.593, 0.635, 0.425], [9.15, 7.755, 8.937], [1.19, 5.821, 0.336], [4.442, 3.738, 10.492], [1.891, 10.491, 3.56], [6.604, 5.095, 7.657]]}}, "structure_relaxed_by_dft": {"cubic_cell_side_angstrom": 10.895, "positions_angstrom": {"In": [[8.448, 0.073, 3.62], [8.221, 6.941, 3.993], [7.582, 5.719, 0.887], [7.857, 3.648, 4.288], [10.225, 8.51, 1.18], [3.613, 9.152, 6.898], [9.8, 5.268, 6.226], [1.695, 3.481, 8.467], [6.742, 10.566, 7.444], [5.033, 10.639, 4.445], [3.185, 8.618, 1.332], [10.478, 0.302, 9.082], [9.01, 1.832, 6.992], [2.322, 4.563, 5.345], [8.264, 0.019, 0.055], [1.206, 7.349, 6.072], [9.504, 2.798, 1.26], [6.598, 8.682, 1.955], [4.542, 2.514, 5.613], [9.48, 9.467, 6.193], [9.595, 4.171, 9.116], [2.296, 3.328, 2.341], [5.39, 0.72, 1.047], [5.776, 8.113, 9.699], [1.549, 0.877, 6.232], [3.803, 0.474, 9.188]], "O": [[8.604, 4.97, 2.841], [3.388, 4.605, 8.976], [6.43, 10.67, 2.884], [1.667, 1.345, 2.306], [6.169, 2.523, 4.132], [10.358, 6.566, 4.708], [8.846, 5.827, 8.031], [10.655, 2.472, 8.313], [8.13, 0.353, 5.76], [1.844, 9.212, 5.24], [10.437, 1.243, 0.12], [9.467, 9.519, 10.027], [5.262, 4.142, 6.654], [2.675, 10.838, 7.611], [7.407, 1.81, 0.632], [8.101, 0.776, 8.76], [10.562, 0.173, 7.048], [2.469, 2.78, 6.6], [10.533, 8.051, 7.318], [8.773, 8.964, 4.365], [5.469, 6.758, 8.089], [0.92, 5.218, 6.813], [0.918, 3.967, 3.944], [0.313, 0.6, 4.535], [0.578, 4.81, 9.601], [0.386, 3.998, 1.415], [8.352, 7.483, 1.804], [5.067, 9.706, 8.509], [10.69, 7.297, 10.214], [9.046, 2.078, 3.162], [6.199, 7.241, 3.449], [3.175, 0.861, 4.718], [2.45, 7.359, 10.755], [5.346, 0.725, 6.353], [5.028, 8.858, 5.494], [1.239, 10.183, 9.839], [9.075, 10.152, 1.825], [7.912, 3.36, 7.981], [7.955, 8.9, 7.643], [0.295, 6.77, 1.853], [5.744, 4.764, 1.322], [5.106, 7.678, 0.734], [7.583, 7.097, 10.087], [3.764, 9.985, 2.864], [3.566, 10.624, 0.273], [3.262, 7.104, 2.851], [2.412, 2.056, 9.995], [5.207, 1.84, 9.82], [3.692, 3.763, 3.946], [3.214, 6.398, 5.739], [2.454, 7.748, 7.869], [2.994, 4.751, 0.888], [9.541, 3.257, 5.56], [7.707, 5.418, 5.582], [6.427, 9.908, 0.175], [4.275, 2.443, 1.426], [6.103, 4.417, 9.569], [8.658, 4.193, 0.009], [1.205, 9.673, 1.738]], "Zn": [[4.392, 6.066, 1.774], [10.734, 2.402, 4.161], [4.431, 7.326, 4.386], [3.632, 6.128, 7.788], [1.4, 8.314, 9.381], [10.653, 5.353, 3.036], [5.298, 3.494, 2.739], [7.085, 2.533, 9.642]], "Zr": [[1.585, 0.64, 0.43], [9.141, 7.74, 8.919], [1.199, 5.812, 0.325], [4.447, 3.742, 10.484], [1.88, 10.467, 3.56], [6.599, 5.108, 7.633]]}}, "run_times": ["r²SCAN response to a field in our DFT code, 4 runs (98 to 99 atoms): 30 to 35 s each on one H100."]}